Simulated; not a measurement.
{"formula": "KIn(TeO3)2", "space_group": "Pnma", "property": "relaxed structure and ground state", "method": {"name": "SCAN", "program": "VASP 6.6.1", "in_general": "The crystal is relaxed with density functional theory in VASP, a plane-wave PAW code, using SCAN, a meta-GGA functional, with spin. DFT starts from a learned potential's guess (PET-MAD or PET-OMat) where that lies near the starting structure, and from the starting structure too where the guess goes far. A few collinear magnetic orders are tried wherever a moment survives, and the relaxation keeps the starting symmetry unless such an order lowers it. All this is at 0 K, for perfectly ordered crystals, without zero-point energy, spin–orbit coupling, a Hubbard U or long-range dispersion forces. VASP gives the energies, forces and stresses, and our own optimiser moves the atoms and the cell, with the stress corrected for the finite cutoff."}, "values": {"volume_Å3_per_atom": 16.06, "density_g_per_cm3": 5.22, "formation_energy_eV_per_atom": -1.51, "band_gap_eV": 3.22, "least_direct_gap_eV": 3.22, "magnetic_order": "none"}, "structure": {"cell": {"a": 13.302, "b": 5.848, "c": 8.257}, "sites": [["K", "4c", 0.1297, 0.25, 0.0043], ["In", "4c", 0.4076, 0.25, 0.7879], ["Te", "4c", 0.1973, 0.25, 0.5113], ["Te", "4c", 0.4238, 0.25, 0.214], ["O", "4c", 0.3372, 0.25, 0.5497], ["O", "4c", 0.4894, 0.25, 0.0124], ["O", "8d", 0.0068, 0.5073, 0.808], ["O", "8d", 0.2021, 0.0054, 0.3647]], "relaxed_in": "SCAN", "starting_structure": "a measured one from the Crystallography Open Database", "before_relaxation": {"space_group": "Pnma", "cell": {"a": 13.304, "b": 5.834, "c": 8.251}, "sites": [["K", "4c", 0.1306, 0.25, 0.005], ["In", "4c", 0.4074, 0.25, 0.7878], ["Te", "4c", 0.1974, 0.25, 0.5109], ["Te", "4c", 0.4248, 0.25, 0.214], ["O", "4c", 0.3361, 0.25, 0.5518], ["O", "4c", 0.4877, 0.25, 0.0118], ["O", "8d", 0.006, 0.5072, 0.8063], ["O", "8d", 0.2014, 0.0056, 0.3662]]}}, "measured": ["Measured at 298 K: a = 13.304 Å, b = 5.834 Å and c = 8.251 Å (Bae et al., Inorganic Chemistry, 2014; COD 4341255). The relaxed volume is 0.3% larger. In the measured cell, the relaxed fractional coordinates put every atom within 0.03 Å of its measured place."], "notes_on_the_results": {"notes": ["Relaxed KIn(TeO₃)₂: space group Pnma, 40 atoms in the primitive cell, 16.06 Å³ per atom, 5.22 g/cm³", "Neighbours: K has 10 O (8 at 2.75 to 2.98 and 2 at 3.44 Å) [1 more O at 3.92 Å]. In has 6 O (3 at 2.15 and 3 at 2.18 Å) [InO₆ octahedron, angles 86 to 95°]. Te1 and Te2 have 3 O at 1.86 to 1.89 Å [TeO₃ trigonal pyramid]. O1 and O3 have 1 Te at 1.86 to 1.89 Å, 1 In at 2.15 to 2.18 Å (Te–O–In 125 to 133°) and 2 K at 2.75 to 2.98 Å. O2 has 1 Te at 1.88 Å and 1 In at 2.15 Å (Te–O–In 122°). O4 has 1 Te at 1.87 Å, 1 In at 2.18 Å (Te–O–In 133°) and 2 K at 2.93 and 3.44 Å. The shortest K–Te distance is 3.59 Å and K–In 3.78 Å.", "Formation energy: −1.510 eV per atom, from bcc K (space group Im-3m), tetragonal In (space group I4/mmm), trigonal Te (space group P3_121) and O₂ molecules.", "Magnetism: no moments survive from a start with parallel spins.", "Band gap (SCAN): 3.22 eV, direct, at Γ."]}, "run_times": {"this_calculation": ["The learned potential PET-MAD, first guess at the structure, which DFT may not use (40 atoms): 16 s on 4 vCPUs (AMD EPYC).", "VASP, SCAN single point (40 atoms, 8 k-points, spin-polarised, light settings): 46 min on 4 vCPUs (AMD EPYC).", "VASP, SCAN single point (40 atoms, 36 k-points): 10 min on 16 vCPUs (Intel Xeon).", "The learned potential PET-OMat, finite-difference Hessian to precondition DFT's relaxation (40 atoms): 12 s on 4 vCPUs (AMD EPYC).", "VASP, SCAN relaxation (40 atoms, 8 k-points, 5 steps): 21 min on 16 vCPUs (Intel Xeon).", "VASP, SCAN single point with band energies (40 atoms, 18 k-points, bands at 51 k-points): 31 min on 16 vCPUs (AMD EPYC).", "Together these used 20 vCPU-hours."]}}